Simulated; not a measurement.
{"formula": "Cs2PdI6", "space_group": "Fm-3m", "property": "plasma frequency and Fermi velocity", "method": {"name": "r²SCAN+rVV10", "program": "The DFT code and BoltzTraP2 26.3.1", "known_error": "In our tests on 28 metals, its plasma frequencies missed the measured ones by 13% in the median and were mostly too high, most of all in the magnets Fe and FeSn, at 1.7 and 2.6 times the measured."}, "notes": ["BoltzTraP2 interpolated the bands from 72 irreducible k-points. The sums over the Fermi surface are at 300 K, without spin–orbit coupling. The plasma frequency is Drude's, unscreened. All electrons are taken to have one mean free path λ, which isn't calculated. Correlations that make electrons heavier are left out."], "caution": "Some of these results are doubtful; see the notes after them.", "values": {"plasma_frequency_eV": 0.39, "rms_fermi_velocity_1e5_m_per_s": 1.86, "resistivity_times_mean_free_path_1e-16_ohm_m2": 700}, "structure": {"cell": {"a": 11.288}, "sites": [["Cs", "8c", 0.25, 0.25, 0.25], ["Pd", "4a", 0, 0, 0], ["I", "24e", 0.2398, 0, 0]], "relaxed_in": "r²SCAN+rVV10", "starting_structure": "a measured one from the Crystallography Open Database"}, "ground_state": {"method": "r²SCAN+rVV10", "program": "dft", "energy_above_hull_meV_per_atom": 0, "magnetic_order": "none"}, "notes_on_the_results": {"notes": ["On their own k-mesh, these sums have 0.066 states per eV and atom at the Fermi level.", "In this method it has few carriers, whose number rests on a slight overlap of the bands, so these figures are only rough.", "The remaining notes are on the crystal's structure and ground state.", "Learned potentials relaxed some other structures of this formula and put them higher, and DFT didn't calculate them, so one may still be lower.", "The ground state's bands, in r²SCAN+rVV10, touch or overlap only slightly, and that functional can close a real gap.", "Spin–orbit coupling takes the ground state's density of states at the Fermi level from 0.10 to 0.07 per eV per atom."]}, "run_times": {"this_property": ["r²SCAN+rVV10 single point with band energies, 2 runs (9 atoms, 5×5×5 k-mesh): 14 s (bands at 16 k-points) and 20 s (bands at 35 k-points) on 4 vCPUs (AMD EPYC).", "r²SCAN+rVV10 single point with band energies, 3 runs (9 atoms, 5×5×5 k-mesh): from 12 s (bands at 72 k-points) to 21 s (bands at 320 k-points) on 16 vCPUs (AMD EPYC), summing to 48 s.", "BoltzTraP2, band interpolation and Boltzmann transport, 3 runs (9 atoms, 7 bands): from 3 s (16 irreducible k-points) to 3 s (72 irreducible k-points) on 4 vCPUs (AMD EPYC), summing to 9 s.", "Together these used 16 vCPU-minutes."]}}